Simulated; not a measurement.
{"formula": "GaAsO4", "space_group": "P3_121", "property": "relaxed structure and ground state", "method": {"name": "r²SCAN+D3", "program": "dft", "in_general": "The crystal is relaxed with density functional theory in a plane-wave PAW code, using r²SCAN+D3, with spin. That is r²SCAN, a meta-GGA functional, with the D3(BJ) correction for dispersion forces. DFT starts from a learned potential's guess (PET-MAD or PET-OMat) where that lies near the starting structure, and from the starting structure too where the guess goes far. A few collinear magnetic orders are tried wherever a moment survives, and the relaxation keeps the starting symmetry unless such an order lowers it. All this is at 0 K, for perfectly ordered crystals, without zero-point energy, spin–orbit coupling or a Hubbard U. D3 adds an attraction between pairs of atoms, whose strength goes by their elements and their numbers of neighbours. It is used with Becke–Johnson damping and without its three-body term. D4 has one, but its pair terms differ too, since they depend on charges and have other fitted numbers. In the binding between layers, chains or molecules, that difference outweighed the triples in about half of 38 crystals that we compared. For some elements the pairs' strength can change abruptly with the number of neighbours, which put steps of up to 75 meV per atom in the energies of their measured crystals as we scaled the cells. Such steps turned up with Cr, Mn, Fe, Co, Ni, Ge, Mo, Tc, Ru, Pd, In, Sn, W, Re, Tl and Pb, though seldom with some of them."}, "values": {"volume_Å3_per_atom": 13.44, "density_g_per_cm3": 4.3, "formation_energy_eV_per_atom": -1.668, "band_gap_eV": 4.16, "least_direct_gap_eV": 4.23, "magnetic_order": "none"}, "structure": {"cell": {"a": 4.951, "c": 11.398}, "sites": [["Ga", "3a", 0.4485, 0, "1/3"], ["As", "3b", 0.4458, 0, "5/6"], ["O", "6c", 0.074, 0.6784, 0.2844], ["O", "6c", 0.0942, 0.7008, 0.796]], "relaxed_in": "r²SCAN+D3", "starting_structure": "a measured one from the Crystallography Open Database", "before_relaxation": {"space_group": "P3_121", "cell": {"a": 4.993, "c": 11.366}, "sites": [["Ga", "3a", 0.4504, 0, "1/3"], ["As", "3b", 0.4499, 0, "5/6"], ["O", "6c", 0.091, 0.6915, 0.2859], ["O", "6c", 0.0955, 0.6965, 0.7912]]}}, "measured": ["Measured at 293 K: a = 4.993 Å and c = 11.366 Å (Revue de Chimie Minerale 20, 338, 1983; COD 1518033). The relaxed volume is 1.4% smaller. In the measured cell, the relaxed fractional coordinates put every atom within 0.08 Å of its measured place."], "notes_on_the_results": {"notes": ["Relaxed GaAsO₄: space group P3_121, 18 atoms in the primitive cell, 13.44 Å³ per atom, 4.30 g/cm³", "Neighbours: Ga has 4 O (2 at 1.82 and 2 at 1.84 Å) [GaO₄ tetrahedron, angles 104 to 114°]. As has 4 O (2 at 1.68 and 2 at 1.69 Å) [AsO₄ tetrahedron, angles 107 to 114°]. O1 has 1 As at 1.69 Å and 1 Ga at 1.82 Å (As–O–Ga 128°). O2 has 1 As at 1.68 Å and 1 Ga at 1.84 Å (As–O–Ga 127°).", "Formation energy: −1.668 eV per atom, from α-Ga (space group Cmce), grey As (space group R-3m) and O₂ molecules.", "Magnetism: no moments survive from a start with parallel spins.", "Band gap (r²SCAN+D3): 4.16 eV, indirect, from M to Γ. The least direct gap is 4.23 eV, at Γ."]}, "run_times": {"this_calculation": ["r²SCAN+D3 single point, 2 runs (18 atoms): 13 s (50 k-points, spin-polarised) and 31 s (243 k-points) on 4 vCPUs.", "r²SCAN+D3 relaxation (18 atoms, 50 k-points, 7 steps): 23 s on 4 vCPUs (Intel Xeon).", "r²SCAN+D3 single point with band energies (18 atoms, 50 k-points, bands at 52 k-points): 16 s on 16 vCPUs (Intel Xeon).", "r²SCAN+D3 single point with band energies (18 atoms, 50 k-points, bands at 27 k-points): 16 s on 4 vCPUs (AMD EPYC).", "s-dftd3, D3 dispersion energies at several volumes (18 atoms): 1 s on 4 vCPUs (Intel Xeon).", "Together these used 9.9 vCPU-minutes."]}}